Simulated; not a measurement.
{"formula": "BaCrO3", "space_group": "P6_3/mmc", "property": "magnetic ordering temperature, exchange couplings and magnons", "method": {"name": "r²SCAN linear response, with a classical Monte Carlo", "program": "The DFT code and UppASD 6.0.2"}, "notes": ["These values belong to the calculated collinear order, which may well not be the real one, and another order would have others.", "The spins are turned slightly, with all the electrons free to relax, and the energy is mapped on E = −Σ J e·e over pairs of unit vectors, so a positive J favours parallel spins.", "The response leaves out the U with which the crystal was relaxed.", "The Curie–Weiss temperature is much rougher than an ordering temperature, and can have the wrong sign where couplings compete.", "A coupling's neighbours are the number of such pairs that an atom of its first site has, on average.", "An element's sites are numbered as they come in the structure.", "The remaining notes are on the crystal's structure and ground state.", "r²SCAN+U can choose the wrong magnetic order, or give one to a crystal that really has none."], "caution": "Some of these results are doubtful; see the notes after them.", "values": {"curie_temperature_K": 147, "mean_field_temperature_K": 295, "curie_weiss_temperature_K": -305, "model_keeps_the_order": true, "magnon_bandwidth_meV": 173, "mean_spins_with_what_they_induce_μB": {"Cr1": 2.78, "Cr2": 1.39}, "chief_couplings": [{"pair": "Cr2–Cr2", "distance_Å": 2.64, "neighbours": 1, "spins": "parallel", "J_meV": 32.0}, {"pair": "Cr2–Cr2", "distance_Å": 5.31, "neighbours": 3, "spins": "parallel", "J_meV": -3.6}, {"pair": "Cr2–Cr2", "distance_Å": 6.23, "neighbours": 6, "spins": "parallel", "J_meV": 1.2}, {"pair": "Cr1–Cr2", "distance_Å": 3.87, "neighbours": 6, "spins": "opposed", "J_meV": -17.6}, {"pair": "Cr1–Cr2", "distance_Å": 5.75, "neighbours": 6, "spins": "opposed", "J_meV": -0.8}, {"pair": "Cr1–Cr1", "distance_Å": 5.64, "neighbours": 6, "spins": "parallel", "J_meV": -4.6}]}, "structure": {"cell": {"a": 5.641, "c": 13.68}, "sites": [["Ba", "2b", 0, 0, 0.25], ["Ba", "4f", "1/3", "2/3", 0.0931], ["Cr", "2a", 0, 0, 0], ["Cr", "4f", "1/3", "2/3", 0.6534], ["O", "6h", 0.5213, 0.0426, 0.25], ["O", "12k", 0.1709, 0.3418, 0.5822]], "relaxed_in": "r²SCAN+U (U = 1 eV on Cr)", "starting_structure": "a calculated one from the Materials Project"}, "measured": ["The measured magnetic order is ferrimagnetic, at low temperature (quoted by Arévalo-López and Attfield, Journal of Solid State Chemistry, 2015).", "The measured Curie temperature is 192 K (quoted by Arévalo-López and Attfield, Journal of Solid State Chemistry, 2015).", "A real order can be non-collinear, or repeat over a longer distance than any of the few arrangements that are calculated."], "ground_state": {"method": "r²SCAN+U", "program": "dft", "energy_above_hull_meV_per_atom": 65, "magnetic_order": "ferrimagnetic", "kind_of_order_is_decided_in_this_method": false}, "notes_on_the_results": {"notes": ["An oxide or a halide without a gap is often a false metal, whose couplings can be far from the real crystal's.", "In this calculation it is a metal.", "All of one atom's couplings add up to: Cr1 +75.5, Cr2 +76.7 meV. In such a sum each counts as positive where it favours this order. The model fades them out between 12 and 24 Å, and each sum is of the faded ones, though the chief couplings are given whole. In the model, parallel spins lie 69 meV per spin above this order, with the structure held.", "In the model this order is stable against every small turn, so no spiral, canting or other order lies lower.", "The magnons are from linear spin-wave theory without anisotropy, and long waves travel at 28 km/s in the fastest direction. The long waves' speed in the slowest direction couldn't be settled. The higher magnons would be broadened by the electrons' spin flips.", "The response is on a k-mesh of 324 points, with a smearing of 0.1 eV.", "A metal's distant couplings converge slowly. In our test on 142 metals of up to 16 atoms, by the force theorem, a k-mesh 1.5 times as fine, with the couplings faded out by 36 Å, changed the mean-field temperature by a median 1%. It changed those stiffnesses and magnon speeds that we would give as values by a median 3%, and one in ten by over 14%, and it reversed the order's stability against small turns in 9 of the metals.", "The remaining notes are on the crystal's structure and ground state.", "The Cr ions lie on a symmetry axis and, by a rough count from the net moment, may have their d level partly filled, and no run started from a Jahn–Teller distortion that alternates from ion to ion. So r²SCAN+U could have missed a gap that needs such a distortion, or an order of the orbitals or charges.", "The crystal comes out as a metal with its U, which suits insulators: a U favours moments, and an order of charges or orbitals that would open a gap can be missed."]}, "run_times": {"this_property": ["r²SCAN single point (30 atoms, 50 k-points, spin-polarised, light settings): 37 s on 4 vCPUs (AMD EPYC).", "r²SCAN single point with exchange couplings (30 atoms, 324 k-points, spin-polarised): 8.6 min on 8 vCPUs (Intel Xeon).", "UppASD, classical Heisenberg Monte Carlo temperature scan with the model's ground state and spin waves (6 spins and 2,770 couplings per cell, supercells of some thousands of spins): 5.3 min on 2 vCPUs (AMD EPYC).", "Together these used 82 vCPU-minutes."]}}